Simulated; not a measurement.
{"formula": "Sc2Rh5B2Sb", "space_group": "P4/mbm", "property": "plasma frequency and Fermi velocity", "method": {"name": "r²SCAN", "program": "The DFT code and BoltzTraP2 26.3.1", "known_error": "In our tests on 28 metals, its plasma frequencies missed the measured ones by 13% in the median and were mostly too high, most of all in the magnets Fe and FeSn, at 1.7 and 2.6 times the measured."}, "notes": ["BoltzTraP2 interpolated the bands from 210 irreducible k-points. The sums over the Fermi surface are at 300 K, without spin–orbit coupling. The plasma frequency is Drude's, unscreened. All electrons are taken to have one mean free path λ, which isn't calculated. Correlations that make electrons heavier are left out."], "values": {"plasma_frequency_eV": 3.69, "rms_fermi_velocity_1e5_m_per_s": 5.19, "resistivity_times_mean_free_path_1e-16_ohm_m2": 20.3, "lowest_plasma_frequency_eV": 2.05, "highest_plasma_frequency_eV": 5.7, "resistivity_times_mean_free_path_along_best_axis_1e-16_ohm_m2": 8.89, "resistivity_times_mean_free_path_along_worst_axis_1e-16_ohm_m2": 56.8}, "structure": {"cell": {"a": 9.246, "c": 3.243}, "sites": [["Sc", "4g", 0.1738, 0.6738, 0], ["Rh", "2c", 0, 0.5, 0.5], ["Rh", "8j", 0.0724, 0.2217, 0.5], ["B", "4g", 0.3784, 0.8784, 0], ["Sb", "2a", 0, 0, 0]], "relaxed_in": "r²SCAN", "starting_structure": "a calculated one from the Alexandria database"}, "ground_state": {"method": "r²SCAN", "program": "dft", "energy_above_hull_meV_per_atom": 0, "magnetic_order": "none"}, "notes_on_the_results": {"notes": ["The plasma frequency is 2.05 eV in the ab plane and 5.70 along c, with a root mean square of 3.69. On their own k-mesh, these sums have 0.27 states per eV and atom at the Fermi level.", "The resistivity times λ is 56.8 × 10⁻¹⁶ Ω m² in the ab plane and 8.89 along c, with a harmonic mean of 20.3."]}, "run_times": {"this_property": ["r²SCAN single point with band energies, 5 runs (20 atoms, 162 k-points): from 7 s (bands at 40 k-points) to 1.8 min (bands at 320 k-points) on 16 vCPUs, summing to 4.3 min.", "BoltzTraP2, band interpolation and Boltzmann transport, 3 runs (20 atoms): from 5 s (9 bands, 40 irreducible k-points) to 5 s (10 bands, 210 irreducible k-points) on 4 vCPUs (AMD EPYC), summing to 15 s.", "Together these used 71 vCPU-minutes."]}}